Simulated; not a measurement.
{"material": "LaScO₃/La₀.₅Y₀.₅Al₀.₂₅Sc₀.₇₅O₃ on NdScO₃(001)", "family": "junctions of perovskite oxides", "design": {"substrate": "NdScO3", "face": "001", "first": "LaScO3", "second": "La0.5Y0.5Al0.25Sc0.75O3"}, "junction": "LaScO₃/La₀.₅Y₀.₅Al₀.₂₅Sc₀.₇₅O₃ on NdScO₃(001)", "structure": "perovskite", "substrate": "NdScO₃", "face": "(001)", "method": {"program": "dft", "version": "0.2.0 for most permittivities and relaxations of superlattices", "settings": "PAW at 520 eV. Each layer is relaxed in r²SCAN as a strained bulk crystal. Its band edges are those of a dielectric-dependent hybrid, which is PBE0 with its share of exact exchange set once to the inverse of the layer's electronic permittivity in r²SCAN. r²SCAN adds the shifts from a finer k-mesh and from spin–orbit coupling. The potentials at the atoms of an r²SCAN superlattice line up the two layers, whose middles are held while the interfaces relax, and the barriers are the mean of its two interfaces'."}, "check_against_measurements": {"summary": "The barrier for holes was compared with five measured junctions (Schafranek et al., 2011; Treske et al., 2015; Baniecki et al., 2017; Kim et al., 2019; Hoffmann et al., 2026), which are too few for a verdict. Two of the five are photoemission values that their authors think 0.3 and 0.4 eV too small, and two more junctions were left out since laboratories disagree. Its mean error was 0.58 eV in a value, more than the measured values' mean size of 0.34 eV, and 0.43 eV in a change between two junctions, which beats predicting no change (0.73 eV) only through one of the five. Two barriers calculated as 1.1 eV were measured as 0.16 and 0.30 eV, and one calculated as −0.54 eV as 0.15 eV. HSE06, which hadn't been chosen beforehand, did better on the same five, with 0.37 eV in a value and 0.16 eV in a change. The barrier for electrons did worse than predicting no change, with a mean error of 1.2 eV on six junctions, whose values were derived from valence offsets and gaps, or from tunnelling fits that their authors call underestimates (Kim et al., 2017 and 2019; Cho et al., 2021). Alloys and the gaps are unchecked.", "properties": {"barrier for holes": {"bar": "missed, with too few cases, an error in a change of 0.43 eV, against a bar of 0.35 and 0.73 for predicting no change, and an error in a value of 0.58 eV, against a bar of 0.17", "least_change_taken_as_resolved": "0.75 eV"}}, "failed": {"barrier for electrons": "an error in a change of 0.83 eV, against a bar of 0.13 and 0.27 for predicting no change"}}, "warnings": "An alloy is one small ordered cell, the interfaces are undoped, and the atoms don't vibrate. Whether a layer could be grown, or would relax its strain, separate or take another structure, is untested. Each bulk layer keeps a centre of inversion, so a ferroelectric is calculated unpolarised. The superlattice's free planes can polarise. In five junctions with a titanate, barring their moves in the plane changed the r²SCAN line-up by up to 0.05 eV. Relaxed in the DFT code's r²SCAN, eleven alloys' lattice constants lay from 0.1% below to 0.8% above the interpolated ones, so an alloy's strains can be out by that much. Two B cations in equal amounts are in rock-salt order, whose gap may be far from a random alloy's. The layers share an AO plane at one interface and a BO₂ plane at the other, and the barriers are the mean of the two. Those planes leave no charge even where the cations' valences differ, so any electron gas is left out.", "definitions": "The barrier for electrons is the second layer's conduction edge less the first's, and that for holes is the first's valence edge less the second's. Of the four methods, the last is the result, and the only one that the check against measurements speaks of. The substrate only sets the lattice in the plane. Strain is positive under tension, against a lattice that in an alloy is interpolated linearly between calculated ones.", "barriers_from_the_first_layer_into_the_second_eV": {"r²SCAN": {"electrons": 0.14, "holes": -0.102}, "HSE06": {"electrons": 0.092, "holes": -0.088}, "dielectric-dependent hybrid": {"electrons": 0.157, "holes": -0.018}, "that hybrid with spin–orbit coupling": {"electrons": 0.155, "holes": -0.015}}, "calculated_alignment": "between straddling and staggered, as one barrier is under 0.1 eV", "layers": [{"material": "LaScO₃", "is_an_ordered_model_of_an_alloy": false, "strains_along_the_cell_vectors_in_the_plane_percent": [-0.87, -0.87], "principal_strains_in_the_plane_percent": [-0.87, -0.87], "strain_along_the_growth_percent": 0.62, "mean_bonds_A": {"Sc–O": 2.096}, "mean_B_O_B_angles_degrees": {"in the plane": 149.0, "across the plane": 148.7}, "electronic_permittivity_r2scan": 4.64, "share_of_exact_exchange": 0.215, "orbitals_of_the_edges_r2scan": {"valence": {"O 2p": 0.96, "La 5p": 0.011, "La 5d": 0.019, "La 4f": 0.006}, "conduction": {"O 2p": 0.024, "Sc 3d": 0.631, "La 5d": 0.103, "La 4f": 0.242}}, "gap_eV": {"r²SCAN": 4.462, "HSE06": 5.799, "dielectric-dependent hybrid": 6.185, "that hybrid with spin–orbit coupling": 6.184}, "structure_before_relaxing_A": {"symbols": ["O", "O", "O", "O", "O", "O", "O", "O", "O", "O", "O", "O", "Sc", "Sc", "Sc", "Sc", "La", "La", "La", "La"], "cell": [[5.683, 0.0, 0.0], [0.0, 5.683, 0.0], [0.0, 0.0, 8.149721]], "positions": [[1.278675, 1.562825, -0.20376], [4.120175, 1.278675, 0.20376], [1.562825, 4.404325, -0.20376], [4.404325, 4.120175, 0.20376], [0.284126, 0.0, 2.03743], [2.557374, 2.8415, 2.03743], [1.278675, 1.562825, 4.278621], [4.120175, 1.278675, 3.8711], [1.562825, 4.404325, 4.278621], [4.404325, 4.120175, 3.8711], [-0.284126, 0.0, 6.112291], [3.125626, 2.8415, 6.112291], [0.0, 0.0, 0.0], [2.8415, 2.8415, 0.0], [0.0, 0.0, 4.074861], [2.8415, 2.8415, 4.074861], [2.8415, 0.0, 2.03743], [0.0, 2.8415, 2.03743], [2.8415, 0.0, 6.112291], [0.0, 2.8415, 6.112291]]}, "structure_after_relaxing_A": {"symbols": ["O", "O", "O", "O", "O", "O", "O", "O", "O", "O", "O", "O", "Sc", "Sc", "Sc", "Sc", "La", "La", "La", "La"], "cell": [[5.683, 0.0, 0.0], [0.0, 5.683, 0.0], [0.0, 0.0, 8.156985]], "positions": [[1.167808, 1.678705, 7.732001], [4.009308, 1.162795, 0.424984], [1.673692, 4.520205, 7.732001], [4.515192, 4.004295, 0.424984], [0.547895, 0.162276, 2.039246], [2.293605, 3.003776, 2.039246], [1.167808, 1.678705, 4.503476], [4.009308, 1.162795, 3.653509], [1.673692, 4.520205, 4.503476], [4.515192, 4.004295, 3.653509], [5.135105, -0.162276, 6.117739], [3.389395, 2.679224, 6.117739], [0.0, 0.0, -0.0], [2.8415, 2.8415, -0.0], [0.0, -0.0, 4.078493], [2.8415, 2.8415, 4.078493], [2.89912, -0.222141, 2.039246], [-0.05762, 2.619359, 2.039246], [2.78388, 0.222141, 6.117739], [0.05762, 3.063641, 6.117739]]}}, {"material": "La₀.₅Y₀.₅Al₀.₂₅Sc₀.₇₅O₃", "is_an_ordered_model_of_an_alloy": true, "strains_along_the_cell_vectors_in_the_plane_percent": [2.12, 2.12], "principal_strains_in_the_plane_percent": [2.12, 2.12], "strain_along_the_growth_percent": -1.25, "mean_bonds_A": {"Al–O": 1.973, "Sc–O": 2.109}, "mean_B_O_B_angles_degrees": {"in the plane": 148.0, "across the plane": 144.1}, "electronic_permittivity_r2scan": 4.41, "share_of_exact_exchange": 0.227, "orbitals_of_the_edges_r2scan": {"valence": {"O 2p": 0.98, "La 5d": 0.007}, "conduction": {"O 2p": 0.052, "Sc 3d": 0.609, "La 5d": 0.121, "La 4f": 0.194, "Y 4d": 0.022}}, "gap_eV": {"r²SCAN": 4.499, "HSE06": 5.803, "dielectric-dependent hybrid": 6.324, "that hybrid with spin–orbit coupling": 6.323}, "structure_before_relaxing_A": {"symbols": ["O", "O", "O", "O", "O", "O", "O", "O", "O", "O", "O", "O", "Al", "Sc", "Sc", "Sc", "La", "Y", "La", "Y"], "cell": [[5.683, 0.0, 0.0], [0.0, 5.683, 0.0], [0.0, 0.0, 7.77253]], "positions": [[1.278675, 1.562825, -0.194291], [4.120175, 1.278675, 0.194291], [1.562825, 4.404325, -0.194291], [4.404325, 4.120175, 0.194291], [0.284183, 0.0, 1.943133], [2.557317, 2.8415, 1.943133], [1.278675, 1.562825, 4.080556], [4.120175, 1.278675, 3.691974], [1.562825, 4.404325, 4.080556], [4.404325, 4.120175, 3.691974], [-0.284183, 0.0, 5.829398], [3.125683, 2.8415, 5.829398], [0.0, 0.0, 0.0], [2.8415, 2.8415, 0.0], [0.0, 0.0, 3.886265], [2.8415, 2.8415, 3.886265], [2.8415, 0.0, 1.943133], [0.0, 2.8415, 1.943133], [2.8415, 0.0, 5.829398], [0.0, 2.8415, 5.829398]]}, "structure_after_relaxing_A": {"symbols": ["O", "O", "O", "O", "O", "O", "O", "O", "O", "O", "O", "O", "Al", "Sc", "Sc", "Sc", "La", "Y", "La", "Y"], "cell": [[5.683, 0.0, 0.0], [0.0, 5.683, 0.0], [0.036554, -0.087631, 7.772963]], "positions": [[1.124639, 1.571288, 7.359834], [4.115742, 1.142156, 0.37106], [1.603812, 4.453213, 7.401903], [4.594914, 4.024081, 0.413129], [0.507122, 0.247257, 1.833946], [2.17246, 2.951973, 1.933294], [1.111089, 1.70805, 4.37006], [3.976409, 1.067175, 3.509425], [1.743145, 4.528194, 4.263538], [4.608465, 3.887318, 3.402903], [5.212431, -0.334888, 5.939017], [3.547093, 2.643396, 5.839669], [-0.0, 0.0, -0.0], [2.8415, 2.8415, 0.0], [0.018277, -0.043816, 3.886482], [2.859777, 2.797684, 3.886482], [2.889657, -0.263302, 1.913923], [-0.042107, 2.513447, 1.863149], [2.829897, 0.175671, 5.859041], [0.07866, 3.081922, 5.909814]]}}], "superlattice": {"thicknesses_A": {"La₀.₅Y₀.₅Al₀.₂₅Sc₀.₇₅O₃": 21.4, "LaScO₃": 26.5}, "atoms_held": [1, 3, 6, 8, 11, 14, 17, 20, 23, 26, 29, 31, 34, 36, 39, 42, 45, 48, 51, 53, 56, 59, 63, 66, 70, 73, 76, 79, 82, 85, 89, 92, 95, 98, 102, 105, 108, 111, 115, 118], "structure_before_relaxing_A": {"symbols": ["O", "O", "O", "O", "O", "O", "O", "O", "O", "O", "O", "O", "O", "O", "O", "O", "O", "O", "O", "O", "O", "O", "O", "O", "O", "O", "O", "O", "O", "O", "O", "O", "O", "Al", "Al", "Al", "Sc", "Sc", "Sc", "Sc", "Sc", "Sc", "Sc", "Sc", "La", "La", "La", "Y", "Y", "Y", "La", "La", "Y", "Y", "Y", "O", "O", "O", "O", "O", "O", "O", "O", "O", "O", "O", "O", "O", "O", "O", "O", "O", "O", "O", "O", "O", "O", "O", "O", "O", "O", "O", "O", "O", "O", "O", "O", "O", "O", "O", "O", "O", "O", "O", "Sc", "Sc", "Sc", "Sc", "Sc", "Sc", "Sc", "Sc", "Sc", "Sc", "Sc", "Sc", "Sc", "La", "La", "La", "La", "La", "La", "La", "La", "La", "La", "La", "La", "La"], "cell": [[5.683, 0.0, 0.0], [0.0, 5.683, 0.0], [0.100524, -0.240985, 47.88585]], "positions": [[1.188609, 1.417934, 47.47272], [1.124639, 1.571288, 7.359834], [1.161193, 1.483657, 15.132797], [4.152296, 1.054525, 8.144023], [4.18885, 0.966894, 15.916986], [1.667782, 4.299859, 47.514789], [1.603812, 4.453213, 7.401903], [1.640366, 4.365582, 15.174866], [4.631468, 3.93645, 8.186092], [4.668022, 3.848819, 15.959055], [0.507122, 0.247257, 1.833946], [0.543676, 0.159626, 9.606909], [0.58023, 0.071995, 17.379872], [2.17246, 2.951973, 1.933294], [2.209014, 2.864342, 9.706257], [2.245568, 2.776711, 17.47922], [1.111089, 1.70805, 4.37006], [1.147643, 1.620419, 12.143023], [1.184197, 1.532788, 19.915986], [3.976409, 1.067175, 3.509425], [4.012963, 0.979544, 11.282388], [4.049517, 0.891913, 19.055351], [1.743145, 4.528194, 4.263538], [1.779699, 4.440563, 12.036501], [1.816253, 4.352932, 19.809464], [4.608465, 3.887318, 3.402903], [4.645019, 3.799687, 11.175866], [4.681573, 3.712056, 18.948829], [5.212431, 5.348112, 5.939017], [5.248985, 5.260481, 13.71198], [3.547093, 2.643396, 5.839669], [3.583647, 2.555765, 13.612632], [3.620201, 2.468134, 21.385595], [0.0, 0.0, -0.0], [0.036554, 5.595369, 7.772963], [0.073108, 5.507738, 15.545926], [2.878054, 2.753869, 7.772963], [2.914608, 2.666238, 15.545926], [0.018277, 5.639184, 3.886482], [0.054831, 5.551553, 11.659445], [0.091385, 5.463922, 19.432408], [2.859777, 2.797684, 3.886482], [2.896331, 2.710053, 11.659445], [2.932885, 2.622422, 19.432408], [2.889657, 5.419698, 1.913923], [2.926211, 5.332067, 9.686886], [2.962765, 5.244436, 17.459849], [5.640893, 2.513447, 1.863149], [5.677447, 2.425816, 9.636112], [5.714001, 2.338185, 17.409075], [2.829897, 0.175671, 5.859041], [2.866451, 0.08804, 13.632004], [0.07866, 3.081922, 5.909814], [0.115214, 2.994291, 13.682777], [0.151768, 2.90666, 21.45574], [1.268331, 1.43772, 22.98991], [1.268331, 1.43772, 31.146895], [1.268331, 1.43772, 39.30388], [4.109832, 0.92181, 23.839878], [4.109832, 0.92181, 31.996863], [4.109831, 0.92181, 40.153848], [4.009308, 1.162795, 0.424984], [1.774215, 4.27922, 22.98991], [1.774216, 4.27922, 31.146895], [1.774216, 4.27922, 39.30388], [4.615716, 3.76331, 23.839878], [4.615716, 3.76331, 31.996863], [4.615716, 3.76331, 40.153848], [4.515192, 4.004295, 0.424984], [0.648418, -0.078709, 25.45414], [0.648418, -0.078709, 33.611125], [0.648418, -0.078709, 41.76811], [2.394128, 2.762791, 25.45414], [2.394128, 2.762791, 33.611125], [2.394128, 2.762791, 41.76811], [1.268331, 1.43772, 27.91837], [1.268332, 1.43772, 36.075355], [1.268332, 1.43772, 44.23234], [4.109831, 0.92181, 27.068403], [4.109832, 0.92181, 35.225388], [4.109832, 0.92181, 43.382373], [1.774216, 4.27922, 27.91837], [1.774216, 4.27922, 36.075355], [1.774216, 4.27922, 44.23234], [4.615716, 3.76331, 27.068403], [4.615716, 3.76331, 35.225388], [4.615715, 3.76331, 43.382373], [5.235629, 5.279739, 21.375648], [5.235629, 5.279739, 29.532633], [5.235629, 5.279739, 37.689618], [5.235629, 5.279739, 45.846603], [3.489918, 2.438239, 29.532633], [3.489918, 2.438239, 37.689618], [3.489918, 2.438239, 45.846603], [0.100524, 5.442015, 23.414894], [0.100524, 5.442015, 31.571879], [0.100524, 5.442015, 39.728864], [2.942023, 2.600515, 23.414894], [2.942024, 2.600515, 31.571879], [2.942024, 2.600515, 39.728864], [2.8415, 2.8415, -0.0], [0.100524, 5.442015, 27.493387], [0.100524, 5.442015, 35.650372], [0.100524, 5.442015, 43.807357], [2.942024, 2.600515, 27.493387], [2.942024, 2.600515, 35.650372], [2.942024, 2.600515, 43.807357], [2.999644, 5.219874, 25.45414], [2.999644, 5.219874, 33.611125], [2.999644, 5.219874, 41.76811], [5.725904, 2.378374, 25.45414], [5.725903, 2.378374, 33.611125], [5.725904, 2.378374, 41.76811], [2.884404, -0.018844, 21.375648], [2.884403, -0.018844, 29.532633], [2.884404, -0.018844, 37.689618], [2.884403, -0.018844, 45.846603], [0.158144, 2.822656, 29.532633], [0.158144, 2.822656, 37.689618], [0.158144, 2.822656, 45.846603]]}, "structure_after_relaxing_A": {"symbols": ["O", "O", "O", "O", "O", "O", "O", "O", "O", "O", "O", "O", "O", "O", "O", "O", "O", "O", "O", "O", "O", "O", "O", "O", "O", "O", "O", "O", "O", "O", "O", "O", "O", "Al", "Al", "Al", "Sc", "Sc", "Sc", "Sc", "Sc", "Sc", "Sc", "Sc", "La", "La", "La", "Y", "Y", "Y", "La", "La", "Y", "Y", "Y", "O", "O", "O", "O", "O", "O", "O", "O", "O", "O", "O", "O", "O", "O", "O", "O", "O", "O", "O", "O", "O", "O", "O", "O", "O", "O", "O", "O", "O", "O", "O", "O", "O", "O", "O", "O", "O", "O", "O", "Sc", "Sc", "Sc", "Sc", "Sc", "Sc", "Sc", "Sc", "Sc", "Sc", "Sc", "Sc", "Sc", "La", "La", "La", "La", "La", "La", "La", "La", "La", "La", "La", "La", "La"], "cell": [[5.683, 0.0, 0.0], [0.0, 5.683, 0.0], [0.100524, -0.240985, 47.88585]], "positions": [[1.303888, 1.30734, 47.460874], [1.124639, 1.571288, 7.359834], [1.158119, 1.485362, 15.136308], [4.152296, 1.054525, 8.144023], [4.186999, 0.958022, 15.91529], [1.691907, 4.284738, 47.478428], [1.603812, 4.453213, 7.401903], [1.642313, 4.361873, 15.172215], [4.631468, 3.93645, 8.186092], [4.671999, 3.841072, 15.951872], [0.518326, 0.232018, 1.819219], [0.543676, 0.159626, 9.606909], [0.591677, 0.058238, 17.369499], [2.174239, 2.948557, 1.898297], [2.209014, 2.864342, 9.706257], [2.251969, 2.776952, 17.492102], [1.103107, 1.713924, 4.350543], [1.147643, 1.620419, 12.143023], [1.225074, 1.493778, 19.93185], [3.977243, 1.070811, 3.468647], [4.012963, 0.979544, 11.282388], [4.077486, 0.902306, 19.026983], [1.741916, 4.527261, 4.250481], [1.779699, 4.440563, 12.036501], [1.801704, 4.315424, 19.85906], [4.603462, 3.888792, 3.368828], [4.645019, 3.799687, 11.175866], [4.694449, 3.693346, 18.925162], [5.210103, 5.346461, 5.929111], [5.248985, 5.260481, 13.71198], [3.543806, 2.641236, 5.826202], [3.583647, 2.555765, 13.612632], [3.666651, 2.443986, 21.434725], [0.033714, -0.010463, -0.041662], [0.036554, 5.595369, 7.772963], [0.075014, 5.498495, 15.54264], [2.878054, 2.753869, 7.772963], [2.913082, 2.663068, 15.550141], [0.020662, 5.635588, 3.862106], [0.054831, 5.551553, 11.659445], [0.090133, 5.44877, 19.415467], [2.857407, 2.802339, 3.860716], [2.896331, 2.710053, 11.659445], [2.966497, 2.617192, 19.456334], [2.899567, 5.431899, 1.847997], [2.926211, 5.332067, 9.686886], [2.968409, 5.239025, 17.463575], [5.640121, 2.507957, 1.857498], [5.677447, 2.425816, 9.636112], [5.717344, 2.325817, 17.388244], [2.828, 0.176165, 5.842827], [2.866451, 0.08804, 13.632004], [0.079121, 3.08096, 5.90509], [0.115214, 2.994291, 13.682777], [0.195404, 2.909047, 21.392807], [1.193043, 1.506963, 22.919587], [1.268331, 1.43772, 31.146895], [1.268409, 1.437183, 39.311304], [4.052662, 0.911094, 23.842903], [4.109832, 0.92181, 31.996863], [4.109591, 0.924801, 40.175226], [4.194837, 1.186952, 0.323561], [1.714523, 4.259994, 22.964181], [1.774216, 4.27922, 31.146895], [1.774465, 4.282243, 39.31362], [4.568915, 3.802379, 23.900535], [4.615716, 3.76331, 31.996863], [4.614922, 3.765169, 40.176697], [4.59578, 4.047881, 0.358303], [0.643858, -0.052069, 25.44269], [0.648418, -0.078709, 33.611125], [0.636795, -0.074452, 41.800825], [2.378276, 2.762479, 25.455364], [2.394128, 2.762791, 33.611125], [2.393972, 2.762198, 41.782885], [1.273321, 1.438287, 27.92836], [1.268332, 1.43772, 36.075355], [1.248752, 1.449426, 44.248635], [4.11326, 0.932983, 27.078152], [4.109832, 0.92181, 35.225388], [4.089243, 0.902735, 43.440696], [1.773539, 4.286268, 27.913222], [1.774216, 4.27922, 36.075355], [1.77623, 4.28857, 44.242587], [4.613009, 3.77242, 27.075853], [4.615716, 3.76331, 35.225388], [4.615374, 3.763728, 43.435917], [5.205475, 5.133316, 21.403844], [5.236793, 5.283426, 29.532909], [5.235629, 5.279739, 37.689618], [5.297242, 5.299112, 45.968092], [3.488429, 2.442826, 29.534635], [3.489918, 2.438239, 37.689618], [3.453597, 2.466126, 45.846841], [0.071617, 5.460322, 23.407018], [0.100524, 5.442015, 31.571879], [0.099383, 5.44378, 39.745285], [2.932438, 2.623402, 23.413006], [2.942024, 2.600515, 31.571879], [2.941792, 2.601996, 39.738585], [2.854857, 2.815079, -0.041465], [0.100656, 5.452219, 27.492718], [0.100524, 5.442015, 35.650372], [0.10151, 5.443776, 43.862328], [2.938026, 2.603416, 27.495572], [2.942024, 2.600515, 35.650372], [2.925582, 2.599772, 43.823206], [2.996218, 5.221023, 25.482858], [2.999644, 5.219874, 33.611125], [2.996135, 5.223741, 41.791439], [5.714599, 2.396198, 25.444256], [5.725903, 2.378374, 33.611125], [5.721987, 2.380807, 41.803388], [2.88331, 0.024305, 21.448603], [2.884263, -0.016103, 29.535332], [2.884404, -0.018844, 37.689618], [2.891696, -0.044285, 45.85489], [0.155647, 2.82545, 29.53184], [0.158144, 2.822656, 37.689618], [0.143859, 2.811545, 45.916757]]}}, "run_times": ["r²SCAN relaxation of a strained layer in the DFT code, 4 runs (20 atoms): 29 to 105 s each on 16 vCPUs (AMD EPYC, Intel Xeon).", "r²SCAN bands and permittivity of a strained layer in the DFT code, 2 runs (20 atoms): 67 to 96 s each on 16 vCPUs (AMD EPYC).", "r²SCAN, HSE06, dielectric-dependent hybrid and spin–orbit levels of a strained layer in the DFT code, 2 runs (20 atoms): 179 to 246 s each on 16 vCPUs (AMD EPYC, Intel Xeon).", "r²SCAN relaxation of the superlattice (120 atoms): 144 s on 16 vCPUs (AMD EPYC)."]}